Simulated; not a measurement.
{"formula": "WRhPt6", "space_group": "I4/mmm", "property": "relaxed structure and formation energy", "method": {"name": "r²SCAN", "program": "dft", "known_error": "On alloys and other crystals with few anions or none in our tests, it missed measured formation enthalpies by 0.05 eV per atom and volumes by 1.5% on average. Its competing phases and elements may have used any of our builds. Put on one zero, their energies agreed within 0.13 meV per atom in nine of ten, but about one magnetic run in fifty ended in another state."}, "notes": ["A learned potential took the relaxation's first steps, and DFT finished it. No distortion of lower symmetry was looked for, except any that an order of spins or orbitals brings, so the crystal may be unstable against one.", "The values with spin–orbit coupling rest on a further run, with no atom moved. All the others leave it out.", "The hull is built from a list of measured and predicted phases of these elements, in the same method. Most of those were relaxed by a learned potential and then loosely by DFT, which in a few left the potential's cell as it was.", "In our tests the cohesive energies of 22 transition metals missed by 0.4 eV per atom on average, and a compound carries its elements' errors in proportion.", "The states at the Fermi level are averaged over about 0.1 eV.", "A label such as Pt1 counts that element's sites, in the structure's order.", "The formation energy is relative to bcc W, fcc Rh and fcc Pt.", "Our list of phases has no other structure of this formula, so none was compared."], "values": {"formation_energy_eV_per_atom": -0.198, "energy_above_hull_meV_per_atom": 37, "cohesive_energy_eV_per_atom": 6.13, "band_gap_eV": 0.0, "states_at_fermi_level_per_eV_per_atom": 1.1, "unenhanced_sommerfeld_coefficient_mJ_per_K2_per_mol_of_atoms": 2.58, "density_g_per_cm3": 20.02, "volume_Å3_per_atom": 15.11, "magnetic_order": "none", "formation_energy_with_spin_orbit_eV_per_atom": -0.189, "band_gap_with_spin_orbit_eV": 0.0, "states_at_fermi_level_with_spin_orbit_per_eV_per_atom": 1.01, "dimensions_of_bonding": 3, "is_polar": false, "nearest_neighbours_Å": {"Rh–Pt": 2.7, "W–Pt": 2.7, "Pt–Pt": 2.78}, "neighbours": {"W": "8 Pt at 2.70 Å and 4 Rh at 2.78 Å [cuboctahedron]", "Rh": "8 Pt at 2.70 Å and 4 W at 2.78 Å [cuboctahedron]", "Pt1": "12 Pt (4 at 2.78, 4 at 2.81 and 4 at 2.89 Å) [cuboctahedron]", "Pt2": "2 W at 2.70 Å, 2 Rh at 2.70 Å and 8 Pt (4 at 2.78, 2 at 2.81 and 2 at 2.89 Å) [cuboctahedron]"}, "shortest_distances_of_other_pairs_Å": {"W–W": 3.93, "Rh–Rh": 3.93}, "lowest_mixture_of_other_formulas": [{"formula": "WRh2Pt6", "space_group": "P4_2/mnm", "share_of_atoms": 0.562, "formation_energy_eV_per_atom": -0.237, "structure_is_by_analogy": true}, {"formula": "WPt8", "space_group": "I4/mmm", "share_of_atoms": 0.281, "formation_energy_eV_per_atom": -0.208, "structure_is_from": "OQMD"}, {"formula": "WPt4", "space_group": "I4/m", "share_of_atoms": 0.156, "formation_energy_eV_per_atom": -0.276, "structure_is_by_analogy": true}], "energy_above_that_mixture_meV_per_atom": 37}, "structure": {"cell": {"a": 3.933, "c": 15.628}, "sites": [["W", "2a", 0, 0, 0], ["Rh", "2b", 0, 0, 0.5], ["Pt", "4e", 0, 0, 0.2535], ["Pt", "8g", 0, 0.5, 0.1183]], "relaxed_in": "r²SCAN", "before_relaxation": {"source": "a calculated one from the Alexandria database", "space_group": "I4/mmm", "cell": {"a": 3.96, "c": 15.787}, "sites": [["W", "2a", 0, 0, 0], ["Rh", "2b", 0, 0, 0.5], ["Pt", "4e", 0, 0, 0.2535], ["Pt", "8g", 0, 0.5, 0.1187]]}}, "notes_on_the_results": {"notes": ["No lower state came from starting with parallel or opposed spins. The first, coarse run had moments, which died in the relaxation."]}, "run_times": {"relaxation_and_ground_state": ["The learned potential PET-MAD, first guess at the structure, which DFT may not use (8 atoms): 12 s on 4 vCPUs (Intel Xeon).", "r²SCAN single point, 20 runs: from 7 s (8 atoms, 243 k-points, light settings) to 72 s (16 atoms, 196 k-points, spin-polarised, light settings) on 4 vCPUs (AMD EPYC), summing to 5.3 min.", "r²SCAN single point, 4 runs (spin-polarised): from 14 s (16 atoms, 200 k-points, light settings) to 69 s (32 atoms, 144 k-points, light settings) on 16 vCPUs (AMD EPYC), summing to 2.4 min.", "r²SCAN relaxation, 4 runs: from 10 s (8 atoms, 784 k-points, 4 steps) to 45 s (16 atoms, 392 k-points, spin-polarised, 4 steps) on 16 vCPUs (AMD EPYC), summing to 86 s.", "r²SCAN single point with band energies (8 atoms, 400 k-points, bands at 172 k-points): 13 s on 4 vCPUs (AMD EPYC).", "r²SCAN single point with density of states (8 atoms, 144 k-points, 1,152-point k-mesh for the density of states): 13 s on 4 vCPUs (AMD EPYC).", "r²SCAN+SOC single point with density of states (8 atoms, 144 k-points, 1,152-point k-mesh for the density of states): 17 s on 16 vCPUs (AMD EPYC).", "Together these used 89 vCPU-minutes."]}}